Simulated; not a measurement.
{"material": "amorphous SiO₂/largely crystalline HfO₂ with an oxide layer of 50% Al and 50% Mg", "family": "dipole layers between amorphous silica and largely crystalline hafnia", "design": {"dopant": "Al", "codopant": "Mg", "share": 50}, "added_cations_1e14_per_cm2": {"Al": 3.63, "Mg": 3.63}, "method": "Learned potentials made this structure. NEP89 quenched the two films, and PET-MAD relaxed them, and then, with every mass set to 25 u, melted the middle of the stack at 5000 K, held it at 3200 K for 4.5 ps, cooled it to 1400 K in 9 ps and then to 100 K, and relaxed it. r²SCAN at 500 eV (PAW, Γ point, dipole correction) then relaxed it for up to 12 steps, towards 0.12 eV/Å. Atoms tagged 0 stayed where the potentials put them, and those tagged 2 moved as one body. The undoped stacks' and crystalline oxides' values were calculated beforehand in the DFT code, with the same PAW files. A threshold shift is the vacuum step of a blank, which is the same stack with a layer of HfO₂, less this stack's.", "check_against_measurements": "This method missed its check: for six elements, differences between mean shifts were 0.32 V off, where 0.25 was allowed and predicting no change gives 0.44. That supports a large change's direction, and not its size. The other quantities are unchecked. Measured with Al alone, in other stacks: +40 mV for each 10¹⁴/cm² (Suarez-Segovia et al., IEEE Electron Device Letters), and +0.12 V for 0.56 nm of its oxide (Zheng et al., IEEE Transactions on Electron Devices, 2022).", "limits": "There is no silicon channel, gate metal or fixed charge, and the layer was put at the interface by hand. The potentials have no explicit long-range electrostatics. PET-MAD's energies favour large dipoles more than r²SCAN's do, so it probably exaggerates differences between layers. The slab's free faces can set its gap. The melt's height is fixed by an assumed volume for each oxide, which the added thickness mostly repeats.", "note": "This is one small glass. Its step scatters from glass to glass by 0.6 to 1.2 V, depending on the layer, so only the mean of many is a prediction. A state's shares are as the DFT code divides it among the atoms, and another division would give other shares.", "zero_of_the_shifts": "The blank only adds HfO₂ to HfO₂, which should shift nothing, yet its vacuum step lies 0.26 ± 0.05 V from that of the stack with no layer, for an unknown cause. So the zero of these shifts is unsure by about that much, and those from the blank were mostly more negative than the measured ones.", "threshold_shift_of_all_cells_V": {"mean": -0.264, "standard_error": 0.083, "cells": 128, "mean_from_the_stack_with_no_layer": 0.0}, "r2SCAN": {"vacuum_step_hafnia_less_silica_eV": -2.385, "slab_gap_eV": 3.559, "highest_filled_state_shares": {"O": 0.96, "Si": 0.04, "Hf": 0.0, "Mg": 0.0, "Al": 0.0}, "lowest_empty_state_shares": {"O": 0.41, "Si": 0.0, "Hf": 0.59, "Mg": 0.0, "Al": 0.0}, "threshold_shift_V": 0.531, "largest_force_left_eV_per_angstrom": 0.063, "dopants": {"Al": {"effective_coordination_number": 3.99, "oxygen_bond_angstrom": 1.776, "share_of_its_oxygens_on_Si": 0.5, "share_of_its_oxygens_on_Hf": 0.62}, "Mg": {"effective_coordination_number": 4.0, "oxygen_bond_angstrom": 2.02, "share_of_its_oxygens_on_Si": 0.5, "share_of_its_oxygens_on_Hf": 0.71}}, "Si_O_Si_bridges": 39, "oxygens_on_one_Si": 18, "O_O_bonds": 0}, "structure_from_the_learned_potentials": {"cell_angstrom": [10.5, 10.5, 28.0], "elements": "O O O O O O O O O O Si O O Si O Si O Si Si Si O O Si O Si Si O O O O O O O O O Si Si Si Si O O O O Si Si Si Si O O O O O O Si O Si Si Si O Si Si O O O Si O O O O O O O Hf O O Hf O O O Hf Hf O Hf O Hf Hf Hf Hf O Hf O O Hf O O O Hf Hf Hf O O O O O O O O O O O O Hf Hf O Hf Hf O O O Hf O O Hf O O O O O Hf O O O O O O Hf O O Hf O O O O Hf O O O Mg Al O Al Al Mg O O O O O Mg Mg O Al", "tags": "000000101001100110010111001110000001011111110011010100101011101010111111111211222211112211212122112222211112221211221211111121212122122122112222111111111111111111", "positions_angstrom": [[5.554, 1.892, 6.096], [6.562, 4.452, 5.588], [10.26, 9.547, 7.534], [0.335, 1.472, 8.653], [4.855, 10.169, 7.461], [3.696, 0.195, 5.12], [8.353, 6.046, 11.457], [0.95, 10.071, 5.207], [1.393, 8.728, 12.225], [6.982, 8.707, 7.562], [5.445, 3.518, 6.391], [8.469, 1.156, 14.886], [4.914, 1.17, 11.149], [2.313, 3.588, 6.024], [0.058, 5.784, 7.799], [3.454, 7.3, 9.437], [7.4, 3.776, 15.653], [0.138, 5.9, 6.185], [1.889, 1.726, 8.256], [5.698, 10.243, 11.235], [4.656, 7.613, 8.366], [2.069, 7.034, 8.644], [9.514, 10.381, 15.228], [8.284, 4.028, 9.51], [2.177, 0.62, 5.58], [10.296, 10.442, 8.862], [5.478, 4.189, 13.686], [10.071, 2.307, 17.527], [8.217, 3.488, 12.201], [8.821, 9.131, 5.503], [3.919, 3.954, 5.933], [5.776, 3.847, 7.981], [0.394, 7.495, 5.835], [2.238, 0.575, 7.189], [6.264, 9.827, 5.32], [1.4, 3.292, 14.67], [7.304, 8.705, 5.948], [3.417, 1.715, 10.876], [0.83, 6.119, 9.168], [8.928, 8.682, 11.662], [8.921, 10.466, 9.715], [6.353, 5.023, 10.316], [3.205, 8.644, 10.342], [2.71, 4.847, 10.973], [7.601, 5.665, 6.031], [6.919, 4.729, 8.785], [8.707, 10.295, 11.332], [2.384, 5.439, 12.424], [7.612, 5.646, 7.653], [3.741, 5.932, 10.27], [9.173, 5.46, 5.584], [9.533, 0.87, 12.204], [2.057, 3.175, 7.572], [10.387, 9.056, 5.991], [0.895, 9.74, 9.829], [5.102, 0.3, 5.977], [6.331, 4.745, 14.892], [5.566, 8.991, 8.327], [1.406, 4.821, 9.974], [1.998, 9.554, 10.973], [7.832, 4.544, 11.027], [7.103, 7.134, 5.494], [5.109, 9.2, 12.288], [1.957, 2.213, 5.158], [9.536, 7.152, 11.577], [1.336, 4.87, 5.674], [5.863, 9.528, 9.799], [6.817, 6.311, 14.709], [3.266, 3.31, 11.189], [10.474, 6.965, 10.273], [3.061, 1.591, 9.318], [7.178, 0.131, 11.755], [5.069, 7.106, 16.034], [1.512, 1.773, 19.122], [8.334, 7.048, 19.293], [1.342, 7.256, 21.347], [4.839, 9.673, 18.951], [8.236, 1.834, 19.216], [8.342, 5.891, 22.823], [10.092, 4.591, 22.452], [4.844, 2.007, 21.35], [4.844, 5.888, 22.819], [1.424, 8.372, 17.13], [3.037, 9.822, 14.038], [4.948, 2.974, 17.281], [6.605, 0.152, 15.531], [6.59, 9.84, 22.449], [6.595, 4.595, 22.45], [10.127, 7.415, 17.298], [6.623, 0.232, 18.79], [6.59, 8.367, 21.057], [1.875, 4.809, 14.899], [1.341, 2.005, 21.352], [1.459, 7.054, 19.165], [1.341, 8.696, 22.872], [8.34, 0.638, 22.827], [6.755, 5.816, 18.748], [10.064, 0.503, 18.699], [10.09, 9.842, 22.45], [3.093, 3.117, 21.066], [10.092, 3.117, 21.064], [8.339, 8.697, 22.869], [4.845, 3.448, 22.877], [6.35, 3.885, 18.288], [3.175, 7.147, 17.119], [6.894, 9.633, 17.084], [9.94, 10.119, 16.797], [4.838, 0.638, 22.822], [10.092, 8.367, 21.06], [3.092, 8.368, 21.06], [0.442, 0.065, 14.477], [8.341, 7.255, 21.345], [2.998, 5.749, 18.67], [5.425, 9.014, 15.087], [4.841, 7.256, 21.346], [3.093, 4.591, 22.452], [1.024, 4.66, 18.325], [1.343, 5.887, 22.82], [6.706, 7.067, 17.231], [8.201, 3.025, 17.405], [8.441, 9.179, 14.876], [10.015, 6.894, 13.122], [3.151, 0.142, 18.815], [2.67, 10.221, 16.829], [8.343, 3.448, 22.877], [1.231, 9.682, 18.794], [10.089, 5.839, 20.865], [8.451, 9.811, 19.027], [8.342, 2.005, 21.352], [4.835, 6.426, 19.171], [1.341, 3.445, 22.88], [3.084, 0.59, 20.866], [1.264, 7.996, 15.11], [3.092, 5.84, 20.866], [10.088, 0.589, 20.867], [2.907, 0.953, 15.184], [4.842, 8.696, 22.873], [6.589, 0.59, 20.866], [10.122, 6.037, 18.746], [4.662, 1.718, 18.908], [1.339, 0.637, 22.824], [6.594, 5.84, 20.862], [6.595, 3.118, 21.063], [3.09, 9.843, 22.45], [5.084, 4.993, 16.092], [2.46, 0.537, 11.522], [1.74, 2.479, 16.157], [8.343, 8.374, 17.607], [1.28, 2.995, 17.824], [10.411, 3.097, 14.095], [4.351, 8.662, 13.701], [1.366, 9.222, 13.866], [8.337, 7.375, 14.103], [8.655, 4.802, 18.162], [2.518, 2.419, 13.862], [6.715, 1.563, 17.138], [4.03, 7.014, 14.241], [4.761, 1.439, 15.68], [3.711, 4.982, 13.819], [1.259, 6.34, 13.832], [3.316, 3.873, 17.953], [9.16, 2.307, 13.153]]}, "structure_after_r2SCAN": {"cell_angstrom": [10.5, 10.5, 28.0], "elements": "O O O O O O O O O O Si O O Si O Si O Si Si Si O O Si O Si Si O O O O O O O O O Si Si Si Si O O O O Si Si Si Si O O O O O O Si O Si Si Si O Si Si O O O Si O O O O O O O Hf O O Hf O O O Hf Hf O Hf O Hf Hf Hf Hf O Hf O O Hf O O O Hf Hf Hf O O O O O O O O O O O O Hf Hf O Hf Hf O O O Hf O O Hf O O O O O Hf O O O O O O Hf O O Hf O O O O Hf O O O Mg Al O Al Al Mg O O O O O Mg Mg O Al", "tags": "000000101001100110010111001110000001011111110011010100101011101010111111111211222211112211212122112222211112221211221211111121212122122122112222111111111111111111", "positions_angstrom": [[5.554, 1.892, 6.096], [6.562, 4.452, 5.588], [10.26, 9.547, 7.534], [0.335, 1.472, 8.653], [4.855, 10.169, 7.461], [3.696, 0.195, 5.12], [8.368, 6.074, 11.409], [0.95, 10.071, 5.207], [1.453, 8.773, 12.234], [6.982, 8.707, 7.562], [5.445, 3.518, 6.391], [8.578, 1.424, 14.725], [4.915, 1.244, 11.145], [2.313, 3.588, 6.024], [0.058, 5.784, 7.799], [3.444, 7.325, 9.415], [7.539, 4.085, 15.558], [0.138, 5.9, 6.185], [1.889, 1.726, 8.256], [5.727, 10.33, 11.179], [4.656, 7.613, 8.366], [2.049, 7.085, 8.635], [9.615, 10.652, 15.111], [8.272, 4.015, 9.506], [2.177, 0.62, 5.58], [10.296, 10.442, 8.862], [5.562, 4.426, 13.635], [10.245, 2.659, 17.439], [8.215, 3.538, 12.192], [8.821, 9.131, 5.503], [3.919, 3.954, 5.933], [5.776, 3.847, 7.981], [0.394, 7.495, 5.835], [2.238, 0.575, 7.189], [6.264, 9.827, 5.32], [1.5, 3.471, 14.561], [7.304, 8.705, 5.948], [3.408, 1.762, 10.858], [0.811, 6.172, 9.155], [8.871, 8.726, 11.716], [8.921, 10.459, 9.712], [6.358, 5.056, 10.309], [3.223, 8.674, 10.318], [2.698, 4.894, 10.939], [7.601, 5.665, 6.031], [6.919, 4.729, 8.785], [8.71, 10.354, 11.326], [2.412, 5.538, 12.379], [7.612, 5.646, 7.653], [3.738, 5.946, 10.218], [9.173, 5.46, 5.584], [9.568, 0.923, 12.171], [2.057, 3.175, 7.572], [10.387, 9.056, 5.991], [0.894, 9.745, 9.834], [5.102, 0.3, 5.977], [6.451, 5.022, 14.792], [5.566, 8.991, 8.327], [1.366, 4.885, 9.987], [2.022, 9.585, 10.948], [7.834, 4.574, 11.007], [7.103, 7.134, 5.494], [5.152, 9.259, 12.2], [1.957, 2.213, 5.158], [9.522, 7.195, 11.542], [1.336, 4.87, 5.674], [5.9, 9.596, 9.764], [6.895, 6.596, 14.6], [3.234, 3.355, 11.145], [10.452, 7.053, 10.234], [3.069, 1.588, 9.306], [7.191, 0.236, 11.733], [5.216, 7.382, 15.947], [1.686, 2.098, 19.016], [8.489, 7.37, 19.181], [1.508, 7.582, 21.229], [4.988, 9.995, 18.876], [8.391, 2.17, 19.103], [8.507, 6.217, 22.705], [10.258, 4.918, 22.334], [5.01, 2.333, 21.232], [5.01, 6.214, 22.701], [1.612, 8.633, 17.062], [3.139, 10.018, 13.969], [5.127, 3.291, 17.136], [6.709, 0.432, 15.421], [6.756, 10.166, 22.331], [6.76, 4.921, 22.332], [10.275, 7.759, 17.225], [6.769, 0.566, 18.674], [6.756, 8.694, 20.939], [1.935, 4.993, 14.843], [1.507, 2.332, 21.233], [1.632, 7.364, 19.043], [1.506, 9.022, 22.754], [8.506, 0.964, 22.708], [6.922, 6.12, 18.627], [10.216, 0.829, 18.574], [10.256, 10.168, 22.332], [3.259, 3.443, 20.948], [10.258, 3.444, 20.946], [8.505, 9.023, 22.751], [5.011, 3.774, 22.758], [6.51, 4.177, 18.192], [3.336, 7.404, 17.028], [6.989, 9.934, 16.986], [9.972, 10.481, 16.693], [5.004, 0.964, 22.704], [10.258, 8.693, 20.942], [3.258, 8.695, 20.942], [0.562, 0.272, 14.395], [8.507, 7.582, 21.227], [3.149, 6.02, 18.557], [5.539, 9.264, 14.993], [5.007, 7.582, 21.227], [3.259, 4.918, 22.334], [1.182, 4.974, 18.236], [1.508, 6.213, 22.702], [6.871, 7.367, 17.117], [8.366, 3.346, 17.304], [8.529, 9.458, 14.793], [10.019, 6.967, 13.084], [3.31, 0.469, 18.706], [2.838, 10.446, 16.735], [8.509, 3.775, 22.758], [1.363, 10.01, 18.683], [10.255, 6.165, 20.746], [8.589, 10.147, 18.926], [8.508, 2.331, 21.234], [4.994, 6.7, 19.04], [1.507, 3.771, 22.761], [3.25, 0.916, 20.747], [1.376, 8.203, 15.068], [3.258, 6.167, 20.748], [10.253, 0.915, 20.748], [3.05, 1.173, 15.078], [5.007, 9.022, 22.755], [6.755, 0.916, 20.748], [10.273, 6.356, 18.628], [4.837, 2.032, 18.786], [1.505, 0.963, 22.706], [6.759, 6.166, 20.744], [6.76, 3.444, 20.944], [3.256, 10.169, 22.332], [5.239, 5.256, 16.035], [2.46, 0.575, 11.504], [1.869, 2.669, 16.052], [8.487, 8.708, 17.496], [1.49, 3.317, 17.703], [10.531, 3.223, 13.965], [4.429, 8.846, 13.647], [1.476, 9.412, 13.821], [8.365, 7.707, 13.936], [8.806, 5.138, 18.027], [2.647, 2.62, 13.761], [6.882, 1.872, 17.006], [4.118, 7.215, 14.205], [4.896, 1.685, 15.583], [3.793, 5.211, 13.746], [1.298, 6.52, 13.748], [3.434, 4.125, 17.806], [9.226, 2.404, 13.1]]}, "run_times": ["melt and quench of 2 cells with the learned potential PET-MAD, 64 runs (162 atoms): 2,383 to 5,736 s each on 4 vCPUs (AMD EPYC, Intel Xeon).", "r²SCAN relaxation, 128 runs (162 atoms): 90 to 1,083 s each on 16 vCPUs (AMD EPYC, Intel Xeon).", "HSE06 single point, 4 runs (162 atoms): 473 to 665 s each on 16 vCPUs (AMD EPYC, Intel Xeon)."]}